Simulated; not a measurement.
{"formula": "Tl2CdGeTe4", "space_group": "I-42m", "property": "relaxed structure and formation energy", "method": {"name": "r²SCAN+rVV10", "program": "our DFT code", "known_error": "On compounds with a large volume per atom in our tests, it missed measured formation enthalpies by 0.06 eV per atom and volumes by 1.7% on average. Its competing phases and elements may have used any of our builds. Put on one zero, their energies agreed within 0.13 meV per atom in nine of ten, but about one magnetic run in fifty ended in another state."}, "notes": ["A learned potential took the relaxation's first steps, and DFT finished it. No distortion of lower symmetry was looked for, except any that an order of spins or orbitals brings, so the crystal may be unstable against one.", "The values with spin–orbit coupling rest on a further run, with no atom moved. All the others leave it out. In our tests on six compounds, our DFT code and VASP differed by 0.01 eV per atom on average in the coupling's effect on the formation energy.", "The hull is built from a list of measured and predicted phases of these elements, in the same method. Most of those were relaxed by a learned potential and then loosely by DFT, which in a few left the potential's cell as it was.", "Without spin–orbit coupling, which lowers free atoms of Tl, Pb, Bi and Po, the cohesive energy is too high.", "Our list of phases has no other structure of this formula, so none was compared."], "caution": "Some of these results are doubtful; see the notes after them.", "values": {"formation_energy_eV_per_atom": -0.329, "energy_above_hull_meV_per_atom": 0, "cohesive_energy_eV_per_atom": 2.84, "band_gap_eV": 0.46, "gap_is_direct": false, "least_direct_gap_eV": 0.55, "density_g_per_cm3": 7.24, "volume_Å3_per_atom": 31.64, "magnetic_order": "none", "formation_energy_with_spin_orbit_eV_per_atom": -0.293, "band_gap_with_spin_orbit_eV": 0.39, "least_direct_gap_with_spin_orbit_eV": 0.43, "dimensions_of_bonding": 3, "is_polar": false, "nearest_neighbours_Å": {"Ge–Te": 2.62, "Cd–Te": 2.85, "Tl–Te": 3.5}, "neighbours": {"Tl": "8 Te (4 at 3.50 and 4 at 3.68 Å) and 2 Tl at 3.55 Å", "Cd": "4 Te at 2.85 Å [CdTe₄ tetrahedron, angles 93 to 118°]", "Ge": "4 Te at 2.62 Å [GeTe₄ tetrahedron, angles 105 to 112°]", "Te": "1 Ge at 2.62 Å, 1 Cd at 2.85 Å (Ge–Te–Cd 81°) and 4 Tl (2 at 3.50 and 2 at 3.68 Å)"}, "shortest_distances_of_other_pairs_Å": {"Cd–Ge": 3.55}, "lowest_mixture_of_other_formulas": [{"formula": "Tl2GeTe3", "space_group": "Pnma", "share_of_atoms": 0.75, "formation_energy_eV_per_atom": -0.247, "structure_is_from": "the Materials Project"}, {"formula": "CdTe", "space_group": "F-43m", "share_of_atoms": 0.25, "formation_energy_eV_per_atom": -0.517, "structure_is_from": "the Materials Project"}], "energy_above_that_mixture_meV_per_atom": -14}, "measured": ["Measured at 175 K: a = 8.382 Å and c = 7.077 Å (McGuire et al., Chemistry of Materials, 2005; COD 4000657). The relaxed volume is 1.8% larger. In the measured cell, the relaxed fractional coordinates put every atom within 0.02 Å of its measured place.", "Measured: volume 31.08 Å³/atom (175 K, diffraction)."], "structure": {"cell": {"a": 8.443, "c": 7.102}, "sites": [["Tl", "4c", 0, 0.5, 0], ["Cd", "2a", 0, 0, 0], ["Ge", "2b", 0, 0, 0.5], ["Te", "8i", 0.174, 0.174, 0.2753]], "relaxed_in": "r²SCAN+rVV10", "before_relaxation": {"source": "a measured one from the Crystallography Open Database", "space_group": "I-42m", "cell": {"a": 8.382, "c": 7.077}, "sites": [["Tl", "4c", 0, 0.5, 0], ["Cd", "2a", 0, 0, 0], ["Ge", "2b", 0, 0, 0.5], ["Te", "8i", 0.1749, 0.1749, 0.2748]]}}, "notes_on_the_results": {"notes": ["With a gap as narrow as this crystal's, r²SCAN+rVV10 can put the wrong valley lowest, as it does in Ge.", "Through its 8 Te, Tl shares faces with 2 Tl, edges with 4 Tl, 2 Cd and 2 Ge, and corners with 8 Tl, 4 Cd and 4 Ge. Through its 4 Te, Cd shares edges with 4 Tl and 2 Ge, and corners with 8 Tl. Through its 4 Te, Ge shares edges with 4 Tl and 2 Cd, and corners with 8 Tl.", "The formation energy is relative to hcp Tl, hcp Cd, diamond Ge and trigonal Te.", "The relaxed crystal is itself among the listed phases, one from the Materials Project, and the Materials Project or the COD lists a sample in its space group.", "No moments survive from a start with parallel spins.", "The band gap is indirect, from the zone-boundary point k = (1, 0, 0) to a point near k = (0.5, 0.5, 0.26). The least direct gap lies at a point near k = (0, 0, 0.82). Here k is in the reciprocal axes of the conventional cell.", "Spin–orbit coupling changes the gap by at most a third, and on average narrows the direct gaps by under a third of the least one, so the bands are taken not to be inverted by it.", "In r²SCAN+rVV10, a gap as narrow as this crystal's is often half the real one, or less."]}, "run_times": {"relaxation_and_ground_state": ["Our DFT code, r²SCAN+rVV10 single point, 3 runs (8 atoms): from 8 s (32 k-points, spin-polarised) to 14 s (6×6×6 k-mesh) on 4 vCPUs, summing to 30 s.", "Our DFT code, r²SCAN+rVV10 relaxation (8 atoms, 4×4×4 k-mesh, 7 steps): 22 s on 4 vCPUs (Intel Xeon 6975P-C).", "Our DFT code, r²SCAN+rVV10 relaxation (8 atoms, 192 k-points, 4 steps): 8 s on 16 vCPUs (AMD EPYC).", "Our DFT code, r²SCAN+rVV10 single point with band energies, 3 runs (8 atoms, 5×5×5 k-mesh): from 9 s (bands at 10 k-points) to 29 s (bands at 60 k-points) on 4 vCPUs, summing to 51 s.", "Our DFT code, r²SCAN+rVV10+SOC single point with band energies (8 atoms, 45 k-points, bands at 11 k-points): 65 s on 4 vCPUs (Intel Xeon Platinum 8488C).", "Our DFT code, r²SCAN+rVV10+SOC single point with band energies (8 atoms, 45 k-points, with a search for the band edges over many further k-points): 36 s on 16 vCPUs (Intel Xeon).", "Together these used 23 vCPU-minutes."]}}